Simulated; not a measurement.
{"fragment": "CH2CHI", "formula": "C2H3I", "face": "W(110)", "about": "Part of a network of reactions for the thermal atomic layer deposition of W on itself. The slab was cut from the crystal at rev-vdW-DF2's lattice (a = 3.172 Å), and is 6.7 Å thick, with its lowest 50% of atoms held. In rev-vdW-DF2's tests of this slab with Cl, CO and an adatom, a finer k-mesh than the energies' moved an energy of adsorption by up to 0.04 eV (2.1%), a wider cell (where the site was the same) by 0.010 eV (0.5%), and more held layers by 0.02 eV (0.8%), where the percentages are of those energies' mean size.", "method": "Plane-wave PAW DFT. rev-vdW-DF2 made the structures and vibrations, from starts that learned potentials proposed, and r²SCAN+rVV10, optB88-vdW and RPBE are single points on those structures. optB88-vdW is close kin to rev-vdW-DF2, so their agreement shows little, and RPBE has no dispersion, so it binds large fragments too weakly. A star marks what is adsorbed. Each fragment is alone in its cell on a clean face, where a film that grows is crowded and rough. Energies are electronic, with no zero-point energy unless they say so. The slab is W64, with its lowest 32 atoms held, in a cell of 1.14 nm² by 25 Å, with a dipole correction. Its k-mesh is 3×3 for structures and 3×3 for energies, which are extrapolated from a Gaussian smearing of 0.2 eV. Each energy had a search for lower electronic states. rev-vdW-DF2's also tested for a magnet, and the other methods have spin only where it found one. Free molecules and solids were relaxed in rev-vdW-DF2 too, in cells and meshes of their own, and each method has one cutoff for them and the slab. Atoms count as bonded within 1.22 times the sum of their covalent radii plus 0.1 Å, and hollows of different stacking aren't told apart. Wavenumbers are with the slab held still, so by the reduced mass the stretch of a bond to one of its atoms is too low, by up to about half where that atom is much the lighter.", "search": "The learned potential PET-MAD relaxed 112 starts, which were made by docking it at random sites. It then tried 64 changes to the lowest. Another learned potential relaxed 144 more starts. DFT relaxed 4 of the proposed structures.", "known_errors": ["Against 9 binding energies of H, O and small molecules on Ru, Rh and Ir, derived from measurements, the mean absolute error was 0.33 eV (29% of the mean size) in rev-vdW-DF2, 0.49 (43%) in r²SCAN+rVV10, 0.33 (29%) in optB88-vdW and 0.29 (25%) in RPBE. In rev-vdW-DF2, all of them were too strong. RPBE's error is mostly that of NH₃ and two alkanes, which it binds too weakly or not at all. In rev-vdW-DF2, 7 differences between them of over 0.2 eV (0.61 on average) were 25% off, and 100% had the right sign. So rev-vdW-DF2 missed our pass mark (0.2 eV and 25%, with differences under 50% off and 85% right in sign). Trends between faces are barely tested. No measured case had a halogen, a precursor or a large ligand, or was on Mo or a compound.", "A random 75 early fragments were searched again, about three times as hard and from another seed. In rev-vdW-DF2 that found a state over 0.1 eV lower (3% of a mean formation energy) in 6 of them, by at most 0.8 eV. The larger ones among them had had about 50 to 65 starts on PET-MAD, where later ones have 112."], "first_starts_that_became_something_else_on_PET-MAD": {"CH2CH* + I*": 86, "C2H2* + H* + I*": 22}, "outcome": "No minimum was found in which it stays whole. In rev-vdW-DF2 the lowest of its starts relaxed to C2H2* + H* + I*.", "run_times": ["a search for a fragment's poses with the learned potential PET-MAD (70 atoms): 322 s on 16 vCPUs (AMD EPYC).", "relaxations with a learned potential, and not DFT (70 atoms): 17 s on one shared H100.", "rev-vdW-DF2 relaxation of a slab, 5 runs (64 to 70 atoms): 78 to 1,464 s each on 16 vCPUs (AMD EPYC, Intel Xeon).", "rev-vdW-DF2 single point on a slab, with a search for lower electronic states, 2 runs (64 atoms): 122 to 322 s each on 16 vCPUs (AMD EPYC, Intel Xeon).", "r²SCAN+rVV10 single point on a slab, with a search for lower electronic states (64 atoms): 151 s on 16 vCPUs (AMD EPYC).", "optB88-vdW single point on a slab, with a search for lower electronic states (64 atoms): 45 s on 16 vCPUs (AMD EPYC).", "RPBE single point on a slab, with a search for lower electronic states (64 atoms): 29 s on 16 vCPUs (AMD EPYC)."]}